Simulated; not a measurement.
{"formula": "Cs2KRuO4", "space_group": "I-4", "property": "a calculation that gave no result", "of": {"calculation": "magnetocrystalline anisotropy", "settings": {"functional": "r2SCAN", "self-consistent": false}}, "method": {"name": "magnetocrystalline anisotropy, for the crystal as relaxed in r²SCAN", "program": "dft"}, "notes": ["The remaining notes are on the crystal's structure and ground state.", "r²SCAN can choose the wrong magnetic order, or give one to a crystal that really has none."], "caution": "The crystal's structure or ground state is in some doubt; see the notes after the results.", "structure": {"cell": {"a": 6.778, "c": 7.73}, "sites": [["Cs", "2a", 0, 0, 0], ["Cs", "2c", 0, 0.5, 0.25], ["K", "2b", 0, 0, 0.5], ["Ru", "2d", 0, 0.5, 0.75], ["O", "8g", 0.1498, 0.3098, 0.6469]], "relaxed_in": "r²SCAN", "starting_structure": "a calculated one from the Alexandria database"}, "ground_state": {"method": "r²SCAN", "program": "dft", "energy_above_hull_meV_per_atom": 37, "magnetic_order": "antiferromagnetic"}, "notes_on_the_results": {"notes": ["The anisotropy is not settled, since second variation couldn't be solved, and self-consistent runs alone aren't made for an order of so low a symmetry. The finest k-mesh has 30 points, with a smearing of 0.05 eV.", "The remaining notes are on the crystal's structure and ground state.", "Without a U, the gap in r²SCAN of a compound with moments on an open d shell can be several times too narrow.", "The ground state leaves out spin–orbit coupling, which is strong on Ru, and can change or remove the moments, and with them the order and any gap."]}, "run_times": {"this_calculation": ["r²SCAN single point with force-theorem magnetic anisotropy, stopped by an error (16 atoms, 30 k-points, spin-polarised): 72 s on 16 vCPUs (Intel Xeon).", "r²SCAN single point (16 atoms, 30 k-points, spin-polarised): 1.8 min on 4 vCPUs (Intel Xeon).", "pymatgen, Ewald sums of magnetic dipoles: 1 s on 4 vCPUs (Intel Xeon).", "Together these used 27 vCPU-minutes."]}}